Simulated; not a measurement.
{"material": "amorphous Hf₇₀Al₂₅La₅ oxide", "family": "amorphous high-κ oxides", "design": {"base": "Hf", "second": "La", "second_percent": 5, "third": "Al", "third_percent": 25, "fourth": null, "fourth_percent": 0, "nitrogen": 0}, "nominal_atomic_percent": {"Al": 8.77, "Hf": 24.56, "La": 1.75, "O": 64.91}, "method": "One cell of this glass, which learned potentials quenched from the melt and DFT then relaxed. One cell's values scatter about the glass's. Springs kept the hot anions from pairing. So fast a quench leaves more disorder than a real glass has, and the composition may really crystallise or unmix. VASP then calculated the cells in r²SCAN+rVV10 at one k-point, without spin. A cell counts as relaxed if no force is over 0.15 eV/Å. A learned potential proposes how the ions follow a strain or a field, and directions in which it slides are pinned. That can leave one cell's modulus a fifth too high. The moduli are Voigt's averages, an upper bound. Neighbours are counted within 1.32 times the cation's usual distance to its three nearest anions, and their means are over the cations. The mean bond length averages each kind of bond's median. The formation energy is from the elements' crystals and molecules, whose runs had their own cutoff and k-meshes, with no correction. The electrons' responses are plain r²SCAN's. The spectrum is of independent electrons on a finer mesh, with the empty bands raised by HSE06's shift. Tauc's line is fitted where α is 30,000 to 200,000 per cm, and no gap is given where it ends well below the cells' lowest transitions. The index is at 633 nm, from ε∞ in a finite field, with that spectrum's dispersion.", "check_against_measurements": {"summary": "Against measurements on dense films and bulk glasses of oxides and oxynitrides, this method's mean error, and its root-mean-square error in a change, were: density 1% low and 5% (45 cases); Young's modulus 18% low and 21% (29 cases); index 1% high and 3% (34 cases); dielectric constant κ 3% low and 37% (76 cases); Tauc gap 13% low and 23% (31 cases, and 1 with no value). Over amorphous materials of all sorts, they were 1% high and 2% for 50 bond lengths, and 1% high and 13% for 53 coordination numbers. No formation energy or thermal conductivity was compared.", "properties": {"density": {"bar": "met", "least_change_taken_as_resolved": "12%"}, "Young's modulus": {"bar": "missed, with an error in a change of 21% (23% among films), against a bar of 11% and 64% for predicting no change", "least_change_taken_as_resolved": "26%"}, "refractive index": {"bar": "missed, with an error in a change of 4.1% among films, against a bar of 3.5% and 19% for predicting no change", "least_change_taken_as_resolved": "7%"}, "dielectric constant κ": {"bar": "missed, with an error in a change of 37% (45% among films), against a bar of 15% and 90% for predicting no change", "least_change_taken_as_resolved": "57%"}, "Tauc gap": {"bar": "missed, with an error in a change of 23%, against a bar of 9% and 39% for predicting no change", "least_change_taken_as_resolved": "26%"}, "mean bond length": {"bar": "missed, with an error in a change of 2.7% among films, against a bar of 2% and 22% for predicting no change", "least_change_taken_as_resolved": "4%"}, "mean coordination number": {"bar": "missed, with an error in a change of 13% (15% among films), against a bar of 10% and 69% for predicting no change", "least_change_taken_as_resolved": "17%"}}}, "atoms_in_the_cell": {"Al": 8, "Hf": 24, "La": 2, "O": 63}, "density_g_per_cm3": 7.961, "youngs_modulus_gpa": 153.411, "mean_coordination": 6.0, "mean_bond_length_angstrom": 2.075, "formation_energy_ev_per_atom": -3.635, "static_dielectric_constant": 16.992, "refractive_index": 1.992, "tauc_gap_ev": 5.599, "bulk_modulus_gpa": 118.636, "shear_modulus_gpa": 59.717, "electronic_dielectric_constant": 3.867, "hse06_gap_between_levels_at_gamma_ev": 5.399, "failures": [], "structure_from_the_learned_potential": {"cubic_cell_side_angstrom": 10.673, "positions_angstrom": {"Al": [[3.477, 6.307, 6.03], [1.531, 2.942, 8.905], [2.645, 3.353, 6.173], [2.848, 5.375, 8.799], [1.101, 1.125, 4.653], [3.516, 2.177, 0.355], [9.029, 3.643, 8.484], [0.056, 2.551, 2.466]], "Hf": [[2.804, 10.417, 9.098], [9.332, 3.312, 5.241], [0.797, 7.818, 9.213], [7.769, 6.655, 9.832], [6.102, 1.842, 8.666], [4.88, 5.549, 1.126], [4.669, 7.727, 9.206], [0.652, 4.705, 0.381], [6.978, 9.453, 6.716], [8.427, 1.737, 0.457], [1.476, 8.994, 6.128], [8.32, 7.92, 4.128], [4.225, 0.194, 5.564], [8.533, 4.825, 1.774], [6.019, 2.728, 5.413], [8.649, 9.59, 9.497], [6.604, 5.515, 6.838], [4.679, 7.766, 3.898], [5.689, 2.302, 2.449], [10.382, 0.734, 7.66], [10.288, 8.125, 1.633], [2.507, 10.508, 2.234], [8.566, 0.472, 3.515], [9.742, 6.665, 6.758]], "La": [[5.856, 9.647, 1.064], [1.075, 5.674, 3.759]], "O": [[1.569, 1.346, 8.301], [0.954, 7.293, 7.21], [9.829, 3.358, 0.919], [3.871, 5.725, 10.13], [1.52, 1.47, 2.896], [0.818, 6.484, 1.435], [8.74, 10.143, 7.526], [1.19, 2.586, 5.639], [5.302, 9.119, 5.566], [7.168, 0.726, 2.044], [2.368, 0.489, 0.264], [3.099, 9.914, 7.045], [8.006, 8.325, 0.319], [6.854, 8.589, 8.578], [9.354, 5.698, 0.097], [5.98, 3.52, 7.384], [7.131, 0.423, 10.032], [2.497, 10.555, 4.558], [6.897, 5.623, 0.822], [9.309, 2.45, 7.161], [5.187, 6.294, 5.598], [5.288, 7.546, 0.364], [10.459, 8.978, 10.531], [9.633, 3.989, 3.348], [4.016, 6.276, 2.736], [9.648, 0.746, 9.62], [4.098, 9.259, 2.705], [6.053, 0.664, 6.992], [2.657, 8.405, 9.635], [7.78, 7.273, 6.14], [0.312, 10.622, 5.829], [1.229, 3.996, 2.225], [4.686, 9.759, 9.458], [10.109, 1.662, 4.167], [2.572, 3.916, 7.87], [7.732, 2.912, 9.456], [9.71, 1.095, 1.851], [7.374, 3.146, 1.623], [9.136, 6.601, 2.779], [4.599, 3.505, 1.105], [1.302, 5.873, 9.455], [5.366, 1.093, 4.167], [7.737, 1.957, 4.698], [7.951, 9.788, 4.969], [9.366, 7.618, 8.668], [2.171, 3.287, 10.492], [4.314, 1.06, 1.596], [2.785, 7.652, 5.09], [8.473, 5.273, 7.993], [2.714, 4.904, 5.371], [6.121, 6.205, 8.682], [9.09, 9.265, 2.824], [6.527, 7.836, 3.237], [3.557, 6.578, 7.737], [10.639, 3.66, 9.141], [4.318, 1.775, 9.453], [0.842, 9.62, 8.149], [10.26, 7.807, 5.135], [7.561, 4.334, 5.51], [3.974, 2.199, 6.048], [10.302, 5.034, 5.809], [1.156, 9.091, 2.36], [5.477, 3.7, 3.823]]}}, "structure_relaxed_by_dft": {"cubic_cell_side_angstrom": 10.647, "positions_angstrom": {"Al": [[3.465, 6.287, 6.016], [1.529, 2.926, 8.887], [2.63, 3.338, 6.167], [2.851, 5.365, 8.768], [1.095, 1.121, 4.645], [3.505, 2.16, 0.358], [9.001, 3.634, 8.461], [0.064, 2.562, 2.452]], "Hf": [[2.803, 10.39, 9.072], [9.317, 3.308, 5.225], [0.797, 7.801, 9.198], [7.733, 6.641, 9.815], [6.089, 1.828, 8.65], [4.864, 5.536, 1.133], [4.661, 7.708, 9.186], [0.658, 4.708, 0.363], [6.959, 9.41, 6.7], [8.413, 1.733, 0.455], [1.454, 8.962, 6.103], [8.308, 7.904, 4.124], [4.21, 0.192, 5.556], [8.518, 4.813, 1.765], [6.004, 2.725, 5.4], [8.634, 9.572, 9.468], [6.586, 5.498, 6.827], [4.672, 7.739, 3.897], [5.677, 2.298, 2.446], [10.362, 0.737, 7.627], [10.219, 8.113, 1.598], [2.492, 10.481, 2.233], [8.553, 0.473, 3.509], [9.73, 6.651, 6.753]], "La": [[5.845, 9.617, 1.082], [1.112, 5.704, 3.726]], "O": [[1.572, 1.334, 8.277], [0.967, 7.261, 7.196], [9.813, 3.355, 0.906], [3.845, 5.711, 10.12], [1.529, 1.491, 2.899], [0.816, 6.505, 1.384], [8.715, 10.111, 7.499], [1.168, 2.555, 5.673], [5.28, 9.084, 5.55], [7.159, 0.723, 2.036], [2.35, 0.492, 0.264], [3.094, 9.883, 7.031], [8.022, 8.312, 0.34], [6.83, 8.533, 8.574], [9.331, 5.69, 0.091], [5.97, 3.508, 7.372], [7.109, 0.427, 10.001], [2.479, 10.523, 4.548], [6.881, 5.599, 0.827], [9.268, 2.442, 7.14], [5.174, 6.277, 5.578], [5.312, 7.507, 0.36], [10.442, 8.987, 10.489], [9.618, 3.968, 3.33], [3.97, 6.257, 2.735], [9.626, 0.748, 9.586], [4.073, 9.23, 2.711], [6.034, 0.652, 6.982], [2.659, 8.382, 9.612], [7.761, 7.26, 6.128], [0.292, 10.589, 5.802], [1.235, 4.015, 2.215], [4.687, 9.737, 9.456], [10.086, 1.658, 4.16], [2.579, 3.897, 7.86], [7.711, 2.913, 9.44], [9.699, 1.102, 1.846], [7.359, 3.138, 1.621], [9.122, 6.582, 2.78], [4.587, 3.49, 1.098], [1.298, 5.85, 9.4], [5.354, 1.086, 4.152], [7.715, 1.954, 4.677], [7.906, 9.766, 4.953], [9.343, 7.595, 8.652], [2.165, 3.268, 10.474], [4.302, 1.041, 1.595], [2.768, 7.624, 5.07], [8.452, 5.265, 7.973], [2.706, 4.882, 5.36], [6.095, 6.162, 8.668], [9.065, 9.247, 2.823], [6.517, 7.81, 3.22], [3.56, 6.571, 7.716], [10.611, 3.643, 9.11], [4.298, 1.759, 9.425], [0.823, 9.588, 8.117], [10.247, 7.81, 5.131], [7.544, 4.324, 5.496], [3.964, 2.195, 6.028], [10.273, 5.036, 5.771], [1.12, 9.083, 2.346], [5.46, 3.706, 3.81]]}}, "run_times": ["melt and quench on the learned potential PET-MAD-S 1.6 (with VASP's single points, to correct its pressure), 6 runs (97 to 102 atoms): 5,649 to 12,296 s each on 4 vCPUs (AMD EPYC).", "r²SCAN+rVV10 relaxation in VASP, 6 runs (97 to 102 atoms): 213 to 1,066 s each on 16 vCPUs (AMD EPYC, Intel Xeon).", "r²SCAN response to a field in VASP, 4 runs (97 to 102 atoms): 1,352 to 1,751 s each on 16 vCPUs (AMD EPYC).", "r²SCAN+rVV10 force constants in VASP, 4 runs (97 to 102 atoms): 333 to 793 s each on 16 vCPUs (AMD EPYC).", "r²SCAN+rVV10 elastic constants in VASP, 6 runs (97 to 102 atoms): 483 to 1,738 s each on 16 vCPUs (AMD EPYC).", "HSE06 levels in VASP, 4 runs (97 to 102 atoms): 177 to 344 s each on 16 vCPUs (AMD EPYC, Intel Xeon).", "r²SCAN optical spectrum in VASP, 4 runs (97 to 102 atoms): 323 to 1,186 s each on 16 vCPUs (AMD EPYC)."]}